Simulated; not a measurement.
{"formula": "MnCo5Ga6", "space_group": "Immm", "property": "magnetic ground state among collinear orders", "method": {"name": "r²SCAN", "program": "dft", "known_error": "On metals of V to Ni other than oxides and halides in our tests, it told rightly whether a magnet has a net moment or is an antiferromagnet in 82 of 96, made strong magnets' net moments 14% too large on average, and gave moments to 13 of 22 that have no magnetic order. Its competing phases and elements may have used one too. Put on one zero, their energies agreed within 0.13 meV per atom in nine of ten, but about one magnetic run in fifty ended in another state."}, "notes": ["The moments are spins alone, and a site's is that within a sphere whose radius is about 0.4 of its atom's shortest bond.", "A label such as Co1 counts that element's sites, in the structure's order.", "r²SCAN puts the magnetic metals Cr, Fe and Co too low in energy beside many of their compounds, so one that has been made can seem unstable, most of all where that element is among its competing phases.", "r²SCAN can give a metal moments that are too large, or that the real one lacks, and can choose the wrong order."], "caution": "Some of these results are doubtful; see the notes after them.", "values": {"magnetic_order": "antiferromagnetic", "kind_of_order_is_decided_in_this_method": true, "net_moment_μB_per_formula_unit": 0.0, "site_moments_μB": {"Mn": [3.36, -3.36], "Co1": [0.25, -0.25], "Co2": [1.19, -1.19], "Co3": [0.06, -0.06]}, "list_of_orders": [{"order": "the ground state's order (spins opposed in none of the Co2–Mn pairs at 4.06 Å, none of the Mn–Mn pairs at 4.06 Å, none of the Co2–Co2 pairs at 4.06 Å, all at 4.08 Å, none at 4.10 Å and all of the Co2–Mn pairs at 4.10 Å)", "energy_meV_per_magnetic_atom": -49}, {"order": "parallel spins on Mn with Co2 and Co3 opposed", "energy_meV_per_magnetic_atom": -31}, {"order": "spins opposed in all of the Co2–Mn pairs at 4.06 Å, all of the Mn–Mn pairs at 4.06 Å, all of the Co2–Co2 pairs at 4.06 Å, half at 4.08 Å, all at 4.10 Å and half of the Co2–Mn pairs at 4.10 Å", "energy_meV_per_magnetic_atom": -25}, {"order": "parallel spins (0.8 μB on Co)", "energy_meV_per_magnetic_atom": 0}]}, "structure": {"cell": {"a": 4.052, "b": 5.873, "c": 12.152}, "sites": [["Mn", "2a", 0, 0, 0], ["Co", "2d", 0.5, 0, 0.5], ["Co", "4i", 0, 0, 0.3302], ["Co", "4j", 0.5, 0, 0.1579], ["Ga", "4h", 0, 0.2327, 0.5], ["Ga", "8l", 0, 0.2595, 0.1714]], "relaxed_in": "r²SCAN", "starting_structure": "a calculated one from the Alexandria database"}, "ground_state": {"method": "r²SCAN", "program": "dft", "energy_above_hull_meV_per_atom": 42}, "notes_on_the_results": {"notes": ["By their coarse meshes of k-points, the list's energies can be several meV off.", "Spins are parallel out to 4.01 Å, and opposed in 2/3 of the Co2–Co2 pairs at 4.06 Å and in all of the Co2–Mn pairs at 4.12 Å. That leaves out the Co atoms with smaller moments. The spins form alternating (010) layers, 2.9 Å apart.", "This is the lowest state found from 40 collinear starts. The list's distances and energies, per magnetic atom, are from rougher runs with fewer k-points, on the structure relaxed from parallel spins. With the two compared states relaxed and with the full k-points, this state lies 17.1 meV per magnetic atom below the state whose large Mn spins are parallel. The list leaves out further states, from +6.4 up. The atoms that count as magnetic here are all of the Mn and 2/5 of the Co."]}}